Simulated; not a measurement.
{"formula": "Ba2MgMoO6", "space_group": "Fm-3m", "property": "point defect", "of": {"defect": "Mo vacancy"}, "method": {"name": "DD-RSH-CAM supercell at one k-point, with the atoms held where r²SCAN left them after a search in PBEsol, and corrected for its size", "program": "VASP 6.6.1, with our DFT code for the band gap and the permittivities, and pydefect 0.10.1 for the correction"}, "notes": ["Only the nearest neighbours are listed, so longer bonds may be left out.", "The remaining notes are on the crystal's structure and ground state.", "The gap in r²SCAN is typically 20 to 30% too narrow, by our tests."], "caution": "Some of these results are doubtful; see the notes after them.", "structure": {"cell": {"a": 8.098}, "sites": [["Ba", "8c", 0.25, 0.25, 0.25], ["Mg", "4a", 0, 0, 0], ["Mo", "4b", 0.5, 0.5, 0.5], ["O", "24e", 0.2618, 0, 0]], "relaxed_in": "r²SCAN", "starting_structure": "a calculated one from the Materials Cloud three-dimensional crystals database, as copied in the data set Massive Atomic Diversity"}, "values": {"host_band_gap_eV": 4.49, "stable_charges": null, "transition_levels": [{"charges": "+4/+3", "above_valence_band_eV": 0.32, "below_conduction_band_eV": 4.17}, {"charges": "+3/+1", "above_valence_band_eV": null, "below_conduction_band_eV": null}, {"charges": "+1/-2", "above_valence_band_eV": null, "below_conduction_band_eV": null}, {"charges": "-2/-6", "above_valence_band_eV": 3.41, "below_conduction_band_eV": 1.08}]}, "ground_state": {"method": "r²SCAN", "program": "our DFT code", "energy_above_hull_meV_per_atom": 0, "magnetic_order": "none"}, "notes_on_the_results": {"notes": ["Charges from +4 to −6 were calculated, in a supercell of 60 atoms whose images lie 9.9 Å apart. There, at one mean-value k-point, away from Γ, VASP relaxed 80 defect structures with PBEsol, and then, with r²SCAN, the best at each charge that the defect held. A relaxation stops, often at its first step in the second functional, once it is predicted to gain under 4 meV more in the first or 8 meV in the second, and that gain is counted. One that runs out of steps may have up to 50 meV left. The size correction (after Kumagai and Oba) uses a static permittivity of 23.", "VASP then ran DD-RSH-CAM on eleven of the defect's structures and on the perfect cell, with the atoms held. Those are the states that were stable in r²SCAN or might become so, and the hybrid hasn't tested any other charge. The valence-band top is the perfect cell's highest level, moved by r²SCAN's step from its k-point to the true top, and the gap of 4.5 eV is DD-RSH-CAM's by our DFT code. DD-RSH-CAM's share of exact exchange falls from 100% at short range to 22% at long range, which is the inverse of the crystal's electronic permittivity, and is half way between at 0.3 Å. Where a band edge is made of d levels whose shell isn't full, DD-RSH-CAM's gap can be far too wide: by 1 to 3 eV in the monoxides from MnO to NiO (Liu et al., 2020, J. Phys.: Condens. Matter 32, 015502). In our tests it is 0.7 eV too wide in TiO₂, whose shell is empty, and in LiCoO₂, whose cobalt has no moment, it is 6.5 eV where HSE06 gives 4.2.", "The study in r²SCAN has these doubts. The closed shell at a charge of +2 came out unstable beside a stable open one, from whose structure it wasn't started. So a lower form or spin of it may have been missed, and its energy and levels aren't settled. The closed shell at a charge of 0 came out unstable beside a stable open one, from whose structure it wasn't started. So a lower form or spin of it may have been missed, and its energy and levels aren't settled. That charge may be the lowest in mid-gap, so the energy there isn't settled. With the Fermi level at the conduction-band bottom, Mg on Mo's site and a distant vacancy of Mg together cost 4.4 eV less, so there this vacancy may turn into such a pair. The hybrid ran only on its structures, so a level beside a charge of +2 and 0 isn't settled here either.", "As the Fermi level rises through the gap, the defect's charge seems to go from +4 to +3, then +1, then −2, then −6. (+4/+3) lies 0.32 eV above the valence-band top and 4.17 eV below the conduction-band bottom. (+3/+1) isn't settled, and came out 2.19 eV above the valence-band top and 2.30 eV below the conduction-band bottom. It takes more than one electron at once (negative U), and there the charge +2 lies 1.40 eV higher. (+1/−2) isn't settled, and came out 2.78 eV above the valence-band top and 1.71 eV below the conduction-band bottom. It takes more than one electron at once (negative U), and there the charge 0 lies 0.17 eV higher and −1 lies 0.11 eV higher. (−2/−6) lies 3.41 eV above the valence-band top and 1.08 eV below the conduction-band bottom. It takes more than one electron at once (negative U), and there the charge −3 lies 0.12 eV higher, −4 lies 0.39 eV higher and −5 lies 0.45 eV higher.", "Counting from the valence-band top, the study from r²SCAN's energies, in HSE06's gap of 3.5 eV, has (+4/+3) at 0.37 eV; (+3/+1) at 1.56 eV; (+1/−1) at 1.87 eV; (−1/−2) at 2.01 eV; (−2/−5) at 2.60 eV; (−5/−6) at 2.62 eV. That puts (+4/+3) 3.09 eV, (+3/+1) 1.89 eV, (+1/−1) 1.59 eV, (−1/−2) 1.45 eV, (−2/−5) 0.85 eV and (−5/−6) 0.83 eV below HSE06's conduction-band bottom. Not all of that study's levels are settled.", "At a charge of −6, its 6 nearest O (at first 1.93 Å away) move about 0.3 Å outwards. At a charge of −2, one O atom nearby moves 1.6 Å towards the site, and then has 2 O at 1.49 Å. At a charge of +1, with one unpaired electron and 64% of the atoms' spin on one O, one O atom nearby moves 1.5 Å, and then has 2 O at 1.45 Å, while one other O atom moves 1.4 Å, and 5 atoms have between them formed 3 O–O bonds of 1.40 to 1.45 Å. At a charge of +3, with one unpaired electron and 80% of the atoms' spin on four O, one O atom nearby moves 1.5 Å, and then has 2 O at 1.42 Å, while one other O atom moves 1.5 Å, and 6 atoms have between them formed 4 O–O bonds of 1.42 Å. At a charge of +4, one O atom nearby moves 1.5 Å, and then has 2 O at 1.36 Å, while one other O atom moves 1.5 Å, and 6 atoms have between them formed 4 O–O bonds of 1.36 Å.", "At a charge of +1, DD-RSH-CAM leaves a force of 2.4 eV/Å, net of any in the perfect cell, on an atom, so that state might gain up to some tenths of an eV by relaxing.", "At a charge of −4 or above, the vacancy's holes can bond the anions around it in many ways. So further starting structures brought those anions together, or moved one towards the empty site. The most promising new structures, if any, were also relaxed in r²SCAN, and count where it finds them clearly lower. A still lower one isn't ruled out. At a charge of −6 the correction for the cell's size is 6.0 eV. It takes the charge as a point, and hasn't been tested here at so high a charge, so what rests on that state is less sure than usual.", "In the study in r²SCAN, the last hole at a charge of +4 is bound hardly more deeply, if at all, than one that traps itself in the perfect crystal, which gains 0.47 eV with its self-interaction avoided. So it may belong or pass to the host, and that charge may not be stable."], "on_the_method": {"known_error": "This sort of defect wasn't checked systematically, but donors' levels deeper than 0.1 eV were 0.4 eV from measured ones on average, and anion vacancies' 0.2 eV."}}, "run_times": {"this_property": ["Our DFT code, r²SCAN DFPT permittivity and Born charges with their ground state (10 atoms, 5×5×5 k-mesh, further k-points of its own for the field's response): 12 s on 4 vCPUs (AMD EPYC).", "Our DFT code, RPA@r²SCAN dielectric matrix at one q-point with its ground state (10 atoms, 4 k-points, 1,192 empty bands, 150 eV screening cutoff): 12 s on 16 vCPUs (Intel Xeon).", "Our DFT code, DD-RSH-CAM single point (10 atoms, 4×4×4 k-mesh): 18 s on 16 vCPUs (Intel Xeon).", "Our DFT code, r²SCAN single point (10 atoms, 4×4×4 k-mesh): 5 s on 4 vCPUs (AMD EPYC).", "Our DFT code, HSE06 single point (10 atoms, 4×4×4 k-mesh): 8 s on 16 vCPUs (AMD EPYC).", "Our DFT code, r²SCAN single point with band energies (10 atoms, 5×5×5 k-mesh, bands at 4 k-points): 6 s on 4 vCPUs (Intel Xeon).", "Our DFT code, r²SCAN DFPT Γ-point phonons, permittivity and Born charges with their ground state (10 atoms, 5×5×5 k-mesh, further k-points of its own for the field's response): 22 s on 16 vCPUs (Intel Xeon).", "pydefect, finite-size charge corrections, 96 runs: 1 to 4 s each on 4 vCPUs, summing to 3.3 min.", "Its runs, timed or not, include those on the perfect crystal, and the semilocal search for the defect's structures."]}}